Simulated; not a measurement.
{"subject": "Segregation of P in place of Al to the coincidence interface of Al-terminated θ-CuAl2(001) with N-terminated WC-type TaN(0001)", "series": ["Guests in place of Al at the coincidence interface of Al-terminated θ-CuAl2(001) with N-terminated WC-type TaN(0001), in which the guest changes", "P in place of Al at the interfaces of CuAl2 (θ phase), in which the other material or the faces that meet changes"], "method": "Plane-wave PAW r²SCAN, at a cutoff of 510 eV, with no spin–orbit coupling, zero-point energy or entropy. The periodic cell has 210 sites and one guest for every 1.08 nm² of the interface, 8.5 Å from its images. Its size is fixed, and its second interface, whose atoms are held, is 13.8 Å away across the CuAl2. The learned potential PET-MAD proposed forms at the interface from 90 starts. r²SCAN relaxed 6 of those forms, mostly the likeliest to be lowest. The perfect crystal, in a cell of 96 sites, was searched likewise. Throughout, the perfect crystal included, the guest replaces one Al atom. It may prefer another sort of site, which isn't compared here. A guest beside a vacancy wasn't tried, and a large one may lie lower there. Nor was it tried on the sites of the TaN or inside that, where it may lie lower. Relaxations ran to 0.015 eV/Å, looser than the program's default, on 4 k-points with a Gaussian smearing of 0.25 eV. Each energy is a single point on 24 k-points, at a smearing of 0.15 eV, with a search for lower electronic states, extrapolated to no smearing. In those the program solves a few k-points and interpolates to the rest, which isn't its default, and the search's trials take a coarser mesh. The other cells' meshes are about as dense. The other methods are such single points on r²SCAN's lowest structures, scaled to their own volume of CuAl2: PBEsol (480 eV, lengths × 1.0011) and RPBE (480 eV, lengths × 1.0199). Neighbours are an element's atoms up to 1.25 times as far as its nearest. A Bader charge is left out where the program warned that the basins are ill-defined. A segregation energy is a form's energy less that of the guest's lowest form in the perfect crystal, so a negative one means that the interface binds it. Whether the guest would dissolve or precipitate isn't tested.", "known_errors": "In our tests on 6 cases at interfaces, twice the area moved the lowest segregation energy by 0.04 eV on average (8% of the mean size, and at most 0.11 eV), and the change in the work of separation by 0.07 eV on average (8% of the mean size, and at most 0.18 eV). Harder searches on other potentials found a form over 0.05 eV lower, in the bulk or at the interface, in none of 20 random cases, and on the faces in 4 of 20. None of those tests had a compound wire or SiO2. ", "lab_check": "Too few measurements could be compared to pass or fail our segregation energies at interfaces. Against the only one, a loosely measured enthalpy at Al's interface with Al₂O₃, r²SCAN bound the guest too weakly, by 57% of the measured size.", "clean_interface": {"method": "r²SCAN", "surface_cells_of_wire_and_partner": [3, 15], "angle_between_their_shortest_lattice_vectors_deg": 15.0, "wire_strain_percent": 0, "partner_principal_strains_percent": [0.1, -3.7], "wire_thickness_A": 13.8, "partner_thickness_A": 9.8, "wire_atoms_in_a_full_layer": 18, "wire_atoms_added_at_the_interface": 15, "wires_outer_layers": [{"atoms": 14, "spacing_from_the_partners_first_layer_A": 1.09}], "pairs_across_the_interface": {"Al-N": {"shortest_A": 1.87, "within_2.3_A": {"pairs_per_nm2": 38.9, "mean_A": 1.99}}, "Al-Ta": {"shortest_A": 2.94, "within_3.49_A": {"pairs_per_nm2": 38.9, "mean_A": 3.05}}, "Cu-N": {"shortest_A": 3.08}}, "work_of_separation_J_m2": 5.45, "parted_face": "The faces keep the interface's own arrangement or number of atoms, so they aren't both perfect.", "work_of_parting_one_layer_within_the_wire_J_m2": 2.54, "found_by": "learned potentials' searches over translations and the number of the wire's formula units, with the lowest forms relaxed in r²SCAN. The orientation and termination were chosen, and the interface was kept sharp.", "antisites": "The clean interface already has Cu on or near sites of the crystal's Al (2.6 to 3.2 Å from the plane) and Al on a site of the crystal's Cu (3.6 Å from the plane). Sites here are named by their atoms in the clean cell. So a guest or vacancy in such an atom's place is really on the other sublattice, and its binding includes that antisite's removal, while the other element in its place restores the crystal's order."}, "in_the_perfect_crystal": [{"form": "in place of Al", "r²SCAN": {"site_without_the_guest": {"neighbours": "4 Cu at a mean 2.56 Å and 11 Al at a mean 3.04 Å", "Voronoi_volume_A3": 15.6}, "guest_off_that_site_A": 0.88, "guest_to_neighbours_A": {"Cu": [2.38, 2.38], "Al": [2.44, 2.47, 2.47, 2.66]}, "guest_Voronoi_volume_A3": 15.4, "largest_move_of_the_host_A": 0.17, "guest_Bader_charge_e": -1.75}}], "at_the_interface": [{"form": "in place of Al, 2.7 Å from the plane", "such_places_per_nm2": 0.93, "r²SCAN": {"site_without_the_guest": {"neighbours": "5 Cu at a mean 2.51 Å, 6 Al at a mean 2.86 Å and 3 N at a mean 3.80 Å", "Voronoi_volume_A3": 14.1}, "guest_off_that_site_A": 0.46, "guest_to_neighbours_A": {"Al": [2.33, 2.63, 2.67], "Cu": [2.35, 2.38, 2.45, 2.49, 2.51]}, "guest_Voronoi_volume_A3": 13.4, "largest_move_of_the_host_A": 0.42, "guest_Bader_charge_e": -1.41, "segregation_energy_eV": -0.66}}, {"form": "off its site, 2.4 Å from the plane, with one Al site left empty 1.9 Å away", "such_places_per_nm2": 0.93, "r²SCAN": {"site_without_the_guest": {"neighbours": "3 N at a mean 2.00 Å and 9 Al at a mean 2.90 Å", "Voronoi_volume_A3": 12.6}, "guest_off_that_site_A": 1.88, "guest_to_neighbours_A": {"Al": [2.37, 2.38, 2.38, 2.84, 2.95, 2.96], "N": [3.12, 3.68, 3.68]}, "guest_Voronoi_volume_A3": 17.1, "largest_move_of_the_host_A": 0.76, "segregation_energy_eV": -0.61}}, {"form": "in place of Al, 2.9 Å from the plane", "such_places_per_nm2": 0.93, "r²SCAN": {"site_without_the_guest": {"neighbours": "2 Cu at a mean 2.60 Å and 11 Al at a mean 2.98 Å", "Voronoi_volume_A3": 16.8}, "guest_off_that_site_A": 0.48, "guest_to_neighbours_A": {"Al": [2.43, 2.55, 2.6, 2.64, 2.92, 3.01], "Cu": [2.52, 2.56], "N": [3.32, 3.4, 3.46]}, "guest_Voronoi_volume_A3": 16.2, "largest_move_of_the_host_A": 0.11, "segregation_energy_eV": -0.49}}, {"form": "in place of Al, 2.9 Å from the plane", "such_places_per_nm2": 0.93, "r²SCAN": {"site_without_the_guest": {"neighbours": "3 Cu at a mean 2.58 Å and 10 Al at a mean 3.03 Å", "Voronoi_volume_A3": 16.5}, "guest_off_that_site_A": 0.47, "guest_to_neighbours_A": {"Al": [2.44, 2.62, 2.65, 2.84, 2.94], "Cu": [2.47, 2.48, 2.56], "N": [3.34, 3.41, 3.49]}, "guest_Voronoi_volume_A3": 15.8, "largest_move_of_the_host_A": 0.22, "segregation_energy_eV": -0.37}}, {"form": "in place of Al, 2.7 Å from the plane (the roomiest site)", "such_places_per_nm2": 0.93, "r²SCAN": {"site_without_the_guest": {"neighbours": "7 Al at a mean 2.85 Å and 4 Cu at a mean 2.81 Å", "Voronoi_volume_A3": 17.9}, "guest_off_that_site_A": 0.62, "guest_to_neighbours_A": {"Cu": [2.3, 2.4, 2.83], "Al": [2.46, 2.55, 2.84, 3.01]}, "guest_Voronoi_volume_A3": 17.5, "largest_move_of_the_host_A": 0.38, "guest_Bader_charge_e": -1.37, "segregation_energy_eV": -0.15}}, {"form": "off its site, 2.0 Å from the plane, with one Al site left empty 1.8 Å away", "such_places_per_nm2": 0.93, "r²SCAN": {"site_without_the_guest": {"neighbours": "3 N at a mean 1.99 Å and 8 Al at a mean 2.85 Å", "Voronoi_volume_A3": 11.7}, "guest_off_that_site_A": 1.78, "guest_to_neighbours_A": {"Cu": [2.26, 2.31], "Al": [2.34, 2.38, 2.47, 2.67], "N": [2.95, 3.19, 3.36]}, "guest_Voronoi_volume_A3": 14.3, "largest_move_of_the_host_A": 1.19, "segregation_energy_eV": 0.04}}], "lowest_form": {"segregation_energy_eV": {"r²SCAN": -0.66, "PBEsol": -0.62, "RPBE": -0.53}, "agreement": "The methods agree on the sign. In r²SCAN, PBEsol and RPBE the interface binds the guest. They span 0.13 eV, or 20% of the largest."}, "cohesion": {"method": "The cell is parted between its two materials by 13 Å of vacuum, with a dipole correction, and relaxed. The change in the work of separation is the guest's energy on the faces less that in its lowest form at the interface (Rice and Wang's measure), so a positive one strengthens it and a negative one embrittles it. This is ideal brittle parting, with no plasticity, and it matters only as far as the guest gathers there. r²SCAN relaxed 9 of the potential's forms on the faces. The two materials stay joined at the cell's second interface.", "lab_check": "This sort missed its lab check, of the sign of a guest's effect on adhesion. With the guest in the lowest form that counted on either face, r²SCAN (in some cases r²SCAN+rVV10) had the right sign in 12 of 13 cases where it lowers a measured adhesion, and in 6 of 11 where it raises one (3 of 11 before we found values on oxides' faces unsound, and stopped counting them). With the guest kept on the wire's face those were 9 of 13 and 9 of 11. Most of the measurements are loose, and a bare face can be far more reactive than a real one.", "doubts": ["Some of these results are doubtful; see the notes after them."], "with_the_guest_on_the_face_of_the_wire": {"form": "0.8 Å beyond the outermost plane of the face of CuAl2, with one Al site left empty 2.6 Å away", "r²SCAN": {"site_without_the_guest": {"neighbours": "2 Cu at a mean 2.64 Å and 6 Al at a mean 2.80 Å"}, "guest_off_that_site_A": 2.64, "guest_to_neighbours_A": {"Al": [2.33, 2.34, 2.37]}, "largest_move_of_the_host_A": 1.13, "guest_Bader_charge_e": -1.97, "change_in_work_function_eV": 0.24, "segregation_energy_eV": -1.84}}, "with_the_guest_on_the_face_of_the_other_material": "No form there counted, so there's no value, though that parting may be the easier one.", "notes_on_the_results": {"doubts": ["Relaxed again without the guest, the host of the form on the CuAl2 ends in another form, 0.17 eV below the clean parted cell in r²SCAN. The guest's energies there count from that host. If it takes that form only once the guest has gone, they're too high by as much.", "A form that counts on the faces moves three or more of the host's atoms by over 0.6 Å in this narrow cell, so its energy may depend on the coverage. ", "The clean CuAl2 parts more easily within itself, so this isn't where the joint would break, and its own atoms may also gain by staying on the other face.", "So its faces are metastable, and the value of a guest that disturbs them is unsure by up to about 1.4 eV."]}}, "structure": {"about": "The lowest form at the interface, relaxed in r²SCAN, in Å, from the guest outwards. The interface is normal to z.", "cell": [[6.001, 6.001, 0.0], [-12.001, 6.001, 0.0], [1.585, -1.301, 23.64]], "atoms": "P 0.00 0.00 0.00; Al -0.74 -0.10 2.20; Cu 1.45 -1.45 -1.15; Cu -1.44 1.48 -1.19; Cu 0.47 2.41 0.00; Cu -0.79 -2.29 -0.57; Cu 2.47 0.46 0.13; Al -2.58 -0.52 -0.08; Al -0.62 -0.55 -2.54; Al 1.44 1.89 2.09; Al 2.18 -0.93 2.12; N 0.91 0.34 3.13; Al 2.37 0.60 -2.42; Al 0.48 2.61 -2.50; Al -1.51 2.79 2.02; N -1.15 -1.60 3.23; N -1.89 1.18 3.11; Al -2.64 -2.03 2.18; Cu 3.41 -2.14 0.14; Al -3.51 0.77 2.05; Cu 2.87 2.99 0.08; Cu -3.31 2.52 0.01; Cu 1.46 -1.41 -3.63; Cu -1.50 1.58 -3.60; Al 1.29 -4.01 -0.16; Al -2.59 -2.38 -2.41; Al 0.50 -3.41 -2.58; Al -3.57 0.62 -2.39; N 1.76 -2.43 3.23; Al -1.18 4.27 -0.20; N 0.11 3.16 3.14; Al 4.19 1.09 2.01; Ta 0.50 -1.27 4.61; Al 4.48 1.45 -0.96; Al 3.45 -2.47 -2.35; Al 0.55 0.64 -4.79; Ta -0.30 1.56 4.62; N 2.93 2.33 3.19; N 3.73 -0.46 3.21; Al -2.54 3.55 -2.34; Al 2.83 -3.59 2.10; Cu -4.69 -1.45 -1.15; N -3.93 -0.85 3.14; Ta -2.32 -0.44 4.64; Al -5.21 0.72 -0.14; Ta 2.50 0.75 4.65; Al -2.47 -0.53 -4.70; Al -0.63 -2.39 -4.74; Cu 5.57 -0.30 0.17; Al 4.92 -1.67 2.09; N -2.70 3.97 3.13; Ta -1.48 -3.25 4.61; Al 3.54 -0.49 -4.63; Al 2.46 2.50 -4.72; Cu 4.47 1.53 -3.52; Al -4.33 3.54 2.06; N -4.70 1.94 3.17; Cu -4.56 -1.39 -3.63; Al -5.53 -1.24 2.00; Al 5.54 -0.62 -2.28; Al -0.52 3.63 -4.79; Ta -3.10 2.36 4.62; Ta 3.31 -2.05 4.66; Ta 1.69 3.55 4.63; N 0.89 0.35 6.07; Al 4.13 -4.62 -0.29; Ta 1.28 -4.03 4.60; Al 2.42 -5.31 -2.41; Cu -1.45 1.52 -5.98; Al -3.62 2.49 -4.61; Cu 1.52 -1.32 -6.04; N -1.11 -1.64 6.06; Al -2.33 5.59 1.99; Al 2.47 -3.44 -4.80; N 4.50 -3.26 3.19; Al -4.05 4.98 -0.30; Ta -1.11 4.36 4.61; N -1.90 1.16 6.06; Al -5.52 2.56 -2.28; N 2.49 -5.24 3.14; Cu 6.03 -2.84 0.10; N 5.67 1.49 3.22; N 1.69 -2.44 6.07; N 0.09 3.15 6.06; Al -6.33 1.58 2.10; Ta -5.11 0.35 4.62; Al -6.59 -0.39 -2.44; Ta 5.30 -0.06 4.65; N 2.90 2.35 6.07; N 3.69 -0.44 6.09; Al 6.84 0.41 2.12; N -3.91 -0.85 6.06; Cu -4.46 4.60 -3.47; N 6.52 -1.27 3.19; N -6.72 -0.05 3.14; Al -5.59 0.56 -4.87; Al -0.25 -0.12 -7.46; Al 5.44 -2.34 -4.58; N -0.31 -4.44 6.07; Al 2.37 0.76 -7.13; Cu 4.49 1.40 -6.03; Ta 0.49 -1.25 7.54; Al 0.54 -3.43 -6.84; Cu -4.47 -1.55 -6.05; Ta -0.30 1.54 7.52; Al -2.33 -2.39 -6.97; N -2.71 3.96 6.06; Al -2.44 5.61 -4.74; Al -3.53 0.57 -6.87; Ta 4.09 -4.85 4.63; Ta -2.30 -0.45 7.52; N -4.70 1.95 6.05; Ta 2.50 0.75 7.55; Al 0.39 2.77 -7.50; Al -2.33 3.71 -6.75; Al 6.53 0.59 -4.74; Ta 6.10 -2.85 4.64; Al 3.81 -1.93 -7.01; N 4.49 -3.25 6.07; Ta -1.51 -3.25 7.54; N 2.49 -5.24 6.06; Cu -7.53 1.58 -3.53; Ta -3.10 2.35 7.52; Ta 3.29 -2.05 7.54; Ta 1.29 -4.05 7.53; Ta -1.11 4.35 7.52; Cu -4.44 4.70 -5.96; Cu 1.70 -1.47 -8.50; Cu -1.73 1.83 -8.43; Al -5.26 2.59 -6.74; N 6.50 -1.25 6.07; Ta -4.30 -2.46 7.53; N 0.90 0.34 8.98; N -6.71 -0.05 6.05; Ta -5.11 0.35 7.50; Cu -0.68 -2.28 -8.83; N -1.11 -1.64 8.98; Ta 5.30 -0.05 7.54; N -1.92 1.17 8.94; Ta 8.10 -0.84 4.63; Al -2.44 -0.58 -9.05; N 1.68 -2.44 8.98; N 0.09 3.15 8.94; Al 2.58 -5.45 -7.37; Cu 4.25 1.55 -8.57; N 3.69 -0.44 8.98; N 2.89 2.36 8.98; Al 5.94 -0.24 -7.78; N -3.91 -0.85 8.94; Cu -4.86 -1.00 -8.47; Ta 4.09 -4.85 7.52; Cu -7.54 1.73 -6.10; Cu 1.01 -4.19 -8.96; Cu -1.35 4.39 -8.86; N -0.31 -4.44 8.97; Cu -0.18 -0.24 -10.05; Ta 6.09 -2.85 7.52; N -2.71 3.95 8.96; Cu 3.40 -3.57 -8.93; Al -4.22 1.78 -9.12; Al 2.31 0.51 -10.00; N -4.71 1.96 8.93; Cu -4.01 4.25 -8.47; Ta -0.31 1.53 10.40; N 4.49 -3.25 8.94; Al -6.70 0.67 -8.14; Ta 0.49 -1.26 10.51; N 2.49 -5.25 8.95; Ta -2.34 -0.40 10.42; Ta 2.51 0.74 10.49; Cu -2.32 1.23 -10.67; Ta -1.50 -3.25 10.46; Ta 8.10 -0.85 7.53; Al 1.37 -2.27 -10.80; N 6.50 -1.24 8.95; Ta 3.30 -2.04 10.45; Ta -3.15 2.37 10.46; N -6.72 -0.05 8.93; Al -0.33 3.19 -10.77; Al 2.95 3.12 -10.39; Ta 1.28 -4.04 10.44; Ta -1.07 4.34 10.42; Cu -6.36 3.36 -8.80; Ta -5.13 0.36 10.35; Ta -4.34 -2.44 10.44; Al 4.51 -1.58 -10.69; Ta 5.28 -0.07 10.45; Al -4.41 -0.54 -10.84; N 0.91 0.40 11.80; N -1.22 -1.62 11.76; N -1.92 1.21 11.74; Al -3.16 4.01 -10.82; Al 5.26 1.57 -10.80; Al 2.21 -5.15 -10.81; N 1.75 -2.48 11.80; Ta 4.10 -4.85 10.41; N 1.33 3.68 -11.63; Ta 6.08 -2.85 10.37; N 3.71 -0.44 11.79; N -3.98 -0.79 11.78; N 0.92 -3.96 -11.78; N -0.28 -4.50 11.82; N -1.51 4.37 -11.82; Al -6.71 1.67 -10.72; N 4.91 0.00 -11.80; N -4.80 1.95 11.76; N 4.51 -3.25 11.80; Ta 8.11 -0.88 10.44; N -6.69 -0.05 11.78; N -4.21 5.28 -11.80"}, "run_times": ["relaxations with the learned potential PET-MAD, which propose the guest's sites, 3 runs (96 to 210 atoms): 62 to 1,179 s each on 16 vCPUs (AMD EPYC, Intel Xeon).", "r²SCAN relaxation, 4 runs (96 atoms): 94 to 273 s each on 8 vCPUs (AMD EPYC, Intel Xeon).", "r²SCAN single point, with a search for lower electronic states, in the DFT code, 2 runs (96 atoms): 359 to 553 s each on 8 vCPUs (AMD EPYC, Intel Xeon).", "PBEsol stresses of the perfect crystal, for its lattice, in the DFT code (6 atoms): 51 s on 16 vCPUs (AMD EPYC).", "PBEsol single point, with a search for lower electronic states, in the DFT code, 2 runs (96 atoms): 179 to 186 s each on 8 vCPUs (AMD EPYC, Intel Xeon).", "RPBE stresses of the perfect crystal, for its lattice, in the DFT code (6 atoms): 49 s on 16 vCPUs (AMD EPYC).", "RPBE single point, with a search for lower electronic states, in the DFT code, 2 runs (96 atoms): 235 to 300 s each on 8 vCPUs (AMD EPYC, Intel Xeon).", "r²SCAN relaxation, 21 runs (210 atoms): 14 to 54 s each on one H100.", "r²SCAN relaxation, 8 runs (210 atoms): 242 to 1,801 s each on 16 vCPUs (AMD EPYC, Intel Xeon).", "r²SCAN single point, with a search for lower electronic states, in the DFT code, 12 runs (210 atoms): 58 to 177 s each on one H100.", "PBEsol single point, with a search for lower electronic states, in the DFT code, 6 runs (210 atoms): 35 to 72 s each on one H100.", "RPBE single point, with a search for lower electronic states, in the DFT code, 6 runs (210 atoms): 32 to 84 s each on one H100."]}